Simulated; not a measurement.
{"property": "migration barrier of a dopant or an impurity", "host": "SrTiO3", "host_structure": "tetragonal", "guest": "As", "defect": "interstitial As", "charge": 5, "unpaired_electrons": 0, "choice_of_charge": "A rough first look in r²SCAN tried the charges +5, +3, +1 and −1. This one was taken as the lowest of those over part of the gap. It needn't be the stable one at a given Fermi level.", "definition": "The highest point of the lowest path that was found on which the guest can travel without end in at least one direction, counted from the defect's lowest form (a form is a relaxed local minimum), at a fixed charge and spin. As for diffusion in equilibrium, the path needn't pass through that form, though a guest that starts there has to get out of it first. The guest may take a host atom's site while that atom stays beside it (within 3.3 Å for the lowest form, unless the path has a lower one, and about 4.7 Å on the way, or 0.3 Å more in the larger cell). It leaves out the energy to form the defect, and any trapping at others.", "method": "Plane-wave PAW DFT in our DFT code, on the host's r²SCAN lattice, with the supercell fixed and all atoms free. Forms were relaxed from many starts and joined by climbing-image elastic bands, in r²SCAN at 420 eV, in 80 sites with one mean-value k-point. The search then went on from its low forms and hops in 270 sites with one mean-value k-point. In all it took 161 relaxations and 169 bands in r²SCAN. r²SCAN's barrier is from single points on the deciding structures, at 520 eV with 2×2×2 k-points. HSE06's adds to each of those the change from r²SCAN to HSE06 in the 80-site cell, where both relaxed the forms and the bands. HSE06 had no search of its own. The barrier has no spin polarisation. Single points at 420 eV, with the searches' k-points, then tested the lowest form and the highest saddle against r²SCAN's triplet and, if that lay under 2.5 eV above, against a start with opposite spins. Warnings about magnetism can come from those. A charged cell has a uniform background, and no correction, which would nearly cancel in a barrier. There is no zero-point, thermal, spin–orbit or added dispersion term.", "known_errors": "Against measured barriers of interstitials, r²SCAN missed 13 in covalent semiconductors, mostly silicon, by 0.11 eV on average (at worst 0.75 too low); 5 of H, Li and He in TiO₂, SnO₂ and In₂O₃ by 0.42 eV on average (at worst 1.15 too low); and 10 loosely measured ones, most in nitrides, by 0.43 eV on average (at worst 1.15 too low). HSE06 did about as well. None was of a halogen or in HfO₂, ZrO₂ or Al₂O₃, and a measured barrier can include trapping or be along a harder direction. The search can miss a lower form or path. A second one, with other random starts and twice the effort, moved 3 of 97 barriers by over 0.1 eV. VASP, on the same structures, came within 0.02 eV of 18 r²SCAN barriers of closed-shell defects in hosts with a gap, on average, and 0.11 at worst.", "migration_barrier_eV": {"r2SCAN": 1.66, "HSE06": 1.89}, "r2SCAN_barrier_is_for_travel": "in all three dimensions, to within about 0.05 eV", "directions": {"about": "These are r²SCAN's as relaxed, and those by extent count from form A. Directions and planes are in the conventional cell, and stand for their equivalents, which together may span more dimensions than one path does. All but the lowest had a lighter search, and so are upper bounds.", "r2SCAN_barriers_by_extent_of_travel_eV": {"along [0 0 1]": 1.66, "in all three dimensions": 1.66}}, "path": {"about": "Structures and energies here are r²SCAN's as relaxed, before the final single points, and energies count from form A. A letter stands for all of a form's copies by symmetry, and a hop may be taken either way. Up to five of the lowest forms are listed, with those on the path. Other atoms than those named may lie well off their sites.", "forms": {"A": {"r2SCAN_energy_eV": 0.0, "is": "As between the sites. Nearest to the guest are 5 O at 1.68 to 1.81 Å."}, "B": {"r2SCAN_energy_eV": 0.02, "is": "As 0.9 Å from a site of O. Nearest to the guest are 5 O at 1.68 to 1.81 Å."}, "C": {"r2SCAN_energy_eV": 0.05, "is": "As 1.0 Å from a site of O. Nearest to the guest are 5 O at 1.68 to 1.81 Å."}, "D": {"r2SCAN_energy_eV": 0.12, "is": "As on a site of Ti, with a displaced Ti atom 2.7 Å from it. Nearest to the guest are 5 O at 1.73 to 1.85 Å."}, "E": {"r2SCAN_energy_eV": 0.13, "is": "As on a site of Ti, with a displaced Ti atom 2.7 Å from it. Nearest to the guest are 5 O at 1.73 to 1.85 Å."}, "F": {"r2SCAN_energy_eV": 0.53, "is": "As between the sites. Nearest to the guest are 5 O at 1.75 to 1.81 Å."}, "G": {"r2SCAN_energy_eV": 0.59, "is": "As between the sites. Nearest to the guest are 5 O at 1.75 to 1.81 Å."}, "H": {"r2SCAN_energy_eV": 0.59, "is": "As between the sites. Nearest to the guest are 5 O at 1.75 to 1.81 Å."}, "I": {"r2SCAN_energy_eV": 1.56, "is": "As between the sites. Nearest to the guest are 4 O at 1.72 to 1.73 Å."}}, "hops": [{"hop": 1, "between": ["A", "G"], "largest_moves": "As by 1.1 Å", "r2SCAN_energies_along_it_eV": [0.0, 0.05, 0.46, 0.69, 0.98, 0.62, 0.57]}, {"hop": 2, "between": ["G", "C"], "largest_moves": "As by 1.1 Å", "r2SCAN_energies_along_it_eV": [0.59, 1.02, 0.73, 0.49, 0.15, 0.04]}, {"hop": 3, "between": ["C", "H"], "largest_moves": "As by 1.1 Å and O by 0.9 Å", "r2SCAN_energies_along_it_eV": [0.05, 0.11, 0.68, 1.01, 0.64, 0.59]}, {"hop": 4, "between": ["H", "B"], "largest_moves": "As by 1.1 Å", "r2SCAN_energies_along_it_eV": [0.59, 0.99, 0.72, 0.5, 0.09, 0.02]}, {"hop": 5, "between": ["F", "B"], "largest_moves": "As by 1.1 Å and O by 0.8 Å", "r2SCAN_energies_along_it_eV": [0.53, 0.96, 0.71, 0.57, 0.12, 0.02]}, {"hop": 6, "between": ["F", "I"], "largest_moves": "O by 1.0 Å and As by 0.5 Å", "r2SCAN_energies_along_it_eV": [0.53, 1.03, 1.66, 1.57, 1.56], "is_the_highest": true}], "a_sequence_of_hops_that_repeats": [1, 2, 3, 4, 5, 6, 6, 5, 4, 3, 2, 1], "at_the_highest_saddle": "Nearest to the guest are 4 O at 1.72 to 1.75 Å.", "in_HSE06": "Its value is from another path than this one, which comes close in r²SCAN."}, "r2SCAN_as_relaxed_by_sites_in_the_supercell_eV": {"80": 1.43, "270": 1.66, "80, for the larger cell's form and saddle": 1.37}, "structures": {"about": "The cells are the host's r²SCAN ones. The atoms are those within 4.5 Å of the guest, in Å from it, as r²SCAN relaxed them. The saddle needn't lie beside the lowest form.", "space_group": "I4/mcm (140)", "conventional_cell_ang": [[5.518, 0.0, 0.0], [0.0, 5.518, 0.0], [0.0, 0.0, 7.827]], "supercell_ang": [[-16.554, 0.0, 0.0], [0.0, 16.554, 0.0], [8.277, -8.277, -11.741]], "lowest_form": ["As 0.00 0.00 0.00", "O -0.85 -0.84 -1.18", "O 1.66 -0.21 -0.66", "O -0.21 1.66 -0.67", "O -1.40 0.45 1.05", "O 0.45 -1.41 1.04", "Sr 1.19 1.18 1.93", "Ti -2.26 0.92 -0.87", "Ti 0.93 -2.26 -0.86", "Sr 0.91 0.88 -2.86", "Sr -2.04 -2.06 1.35", "O 2.44 2.44 -0.60", "O -0.43 -0.43 3.50", "O 1.10 -2.14 -2.66", "O -2.16 1.09 -2.66", "O -0.31 -3.54 -0.66", "O -3.55 -0.31 -0.66", "Ti 0.99 3.64 -0.60", "Ti 3.69 0.93 -0.60", "O 0.85 3.60 1.31", "O 3.61 0.86 1.32", "O -3.11 2.42 -0.42", "Ti -1.86 0.82 3.40", "O 2.42 -3.12 -0.43", "Ti 0.87 -1.91 3.39", "Sr -2.03 -2.07 -2.81", "O -0.54 2.29 3.29", "O 2.30 -0.54 3.29", "Sr -1.83 3.67 1.41", "Sr 3.69 -1.87 1.40", "O 3.52 0.85 -2.61", "O 0.85 3.53 -2.61", "O -0.54 -0.52 -4.42"], "highest_saddle": ["As 0.00 0.00 0.00", "O 1.10 1.26 0.42", "O 1.10 -1.26 0.41", "O -1.29 -1.18 0.00", "O -1.29 1.19 -0.09", "Sr -0.34 0.00 -2.62", "Sr -0.31 0.01 2.69", "O 2.12 0.01 -1.74", "Ti 2.84 0.00 0.15", "Ti -0.22 -2.98 0.16", "Ti -0.23 2.98 0.17", "Ti -3.11 0.01 0.14", "O -0.10 -2.65 -1.87", "O -0.07 2.70 -1.87", "O -2.79 0.03 2.00", "O -0.41 2.78 2.03", "O 2.82 0.00 2.04", "O -0.38 -2.81 2.04", "O -2.97 -0.03 -1.90", "O 3.92 -1.41 -0.10", "O 3.94 1.40 -0.10", "Sr 2.54 -2.79 -1.88", "Sr 2.55 2.78 -1.88", "O 1.21 -4.07 0.14", "O 1.19 4.10 0.18", "O 1.20 -1.40 3.95", "O 1.20 1.40 3.95", "Sr 2.57 -2.78 2.17", "Sr 2.58 2.78 2.17", "O 1.14 1.38 -4.00", "O 1.15 -1.38 -4.00", "O -1.65 4.07 -0.04", "O -1.63 -4.09 -0.05", "O -4.21 1.44 0.11", "O -4.23 -1.41 0.15", "O -1.66 1.46 -3.89"]}, "warnings_in_any_run_including_those_set_aside": {"cutoff_below_recommended": "The cutoff of 420 eV is below the recommended 500 eV.", "changed_orbitals": "An atom's p, d or f electrons moved to other orbitals or atoms between two SCF runs.", "neb_end_point": "The last end point is at least 0.007 eV higher than another geometry on the same side of the energy maximum, so the barrier from this end point is underestimated.", "barrier_in_doubt": "The path is highest at an end point, so it has no barrier, to the accuracy of force_tolerance.", "lost_moment": "An atom or the cell lost its initial magnetic moment."}, "run_times": ["a first look at one charge, with several r²SCAN relaxations side by side, in our DFT code (81 atoms): 200 s on 16 vCPUs (AMD EPYC).", "a stretch of the search, which is many r²SCAN relaxations and elastic bands, in our DFT code, 9 runs (81 to 271 atoms): 4,864 to 8,278 s each on 16 vCPUs (AMD EPYC).", "r²SCAN single point, in our DFT code, 2 runs (81 atoms): 15 to 19 s each on 16 vCPUs (AMD EPYC).", "r²SCAN single point, at the higher cutoff and on the finer mesh, in our DFT code, 5 runs (271 atoms): 346 to 483 s each on 16 vCPUs (AMD EPYC).", "relaxations in r²SCAN and then in HSE06, in our DFT code, 3 runs (81 atoms): 85 to 101 s each on 16 vCPUs (AMD EPYC).", "elastic bands in r²SCAN and then in HSE06, with their ends' relaxations, in our DFT code, 2 runs (81 atoms): 362 to 408 s each on 16 vCPUs (AMD EPYC).", "HSE06 single point, in our DFT code (81 atoms): 58 s on 16 vCPUs (AMD EPYC).", "r²SCAN single points that test a closed shell against spin-polarised states, in our DFT code (271 atoms): 629 s on 16 vCPUs (AMD EPYC).", "r²SCAN and HSE06 single points that test a closed shell against spin-polarised states, in our DFT code, 2 runs (81 atoms): 173 to 191 s each on 16 vCPUs (AMD EPYC)."]}